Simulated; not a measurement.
{"formula": "Y2CuInSe4", "space_group": "Cmcm", "property": "effective masses", "method": {"name": "r²SCAN+rVV10 without spin–orbit coupling or phonons, as the bare bands' conductivity masses, averaged over each edge's carriers at 300 K", "program": "The DFT code and BoltzTraP2 26.3.1", "known_error": "In our tests against HSE06 with spin–orbit coupling, r²SCAN's mean masses were 8% off for the electrons of 12 semiconductors and 13% off for the holes of nine, which were mostly too light."}, "notes": ["A carrier's mass is the harmonic mean over directions.", "The distance to the next band is the least at one k-point, among the states within 0.1 eV of the edge.", "Coordinates of k are in the reciprocal axes of the conventional cell.", "The remaining notes are on the crystal's structure and ground state.", "r²SCAN+rVV10 puts Cu's and Ag's filled d levels too high, so such a compound's gap is typically 0.6 to 1.1 eV too narrow, and can close."], "values": {"electron_mass_mₑ": 0.6, "electron_masses_by_direction_mₑ": {"along a": 0.28, "along b": 0.79, "along c": 6.0}, "electron_density_of_states_mass_mₑ": 0.98, "effective_density_of_conduction_states_at_300_K_per_cm3": 2.4e+19, "conduction_bottom_at": "zone-boundary point k = (0, 1, 0)", "distance_to_the_next_conduction_band_eV": 0.0, "hole_mass_mₑ": 0.57, "hole_masses_by_direction_mₑ": {"along b": 0.38, "along a": 0.53, "along c": 1.4}, "hole_density_of_states_mass_mₑ": 0.6, "effective_density_of_valence_states_at_300_K_per_cm3": 1.2e+19, "valence_top_at": "Γ", "distance_to_the_next_valence_band_eV": 0.16}, "structure": {"cell": {"a": 4.062, "b": 13.882, "c": 14.189}, "sites": [["Y", "8f", 0, 0.3654, 0.0642], ["Cu", "4c", 0, 0.8392, 0.25], ["In", "4c", 0, 0.1102, 0.25], ["Se", "4a", 0, 0, 0], ["Se", "4c", 0, 0.4378, 0.25], ["Se", "8f", 0, 0.2676, 0.6138]], "relaxed_in": "r²SCAN+rVV10", "starting_structure": "a calculated one from the Alexandria database"}, "ground_state": {"method": "r²SCAN+rVV10", "program": "dft", "energy_above_hull_meV_per_atom": 56, "magnetic_order": "none"}, "run_times": {"this_property": ["r²SCAN+rVV10 single point with band energies, 6 runs (16 atoms, 80 k-points): from 9 s (bands at 40 k-points) to 43 s (bands at 320 k-points) on 16 vCPUs (AMD EPYC), summing to 2.7 min.", "BoltzTraP2, band interpolation and Boltzmann transport (16 atoms, 4 bands, 433 irreducible k-points): 12 s on 4 vCPUs (Intel Xeon).", "Together these used 44 vCPU-minutes."]}}